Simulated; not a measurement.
{"series": "A surface atom hands back one end group and leaves with two (the atom's end groups: H₃; the atom's bonds to the solid: 1; the earlier steps: 2 × H₂; the group that moves: H)", "what_changes": "the surface and its site", "about": "These values are gathered from the members' own records, and the series may have further members that aren't given here. A pair of members is compared in the methods that have both. The methods disagree on it if two put it in opposite orders, each by more than any stated margin, and it's otherwise too close to tell if one is within that margin. Signs are counted likewise. A percentage is null where the mean size is within the margin. Agreement between methods doesn't show that they're right.", "quantities": [{"quantity": "the largest rise on the whole way from the reactants to the products, any desorption included, in eV", "methods_and_checks": [{"for": ["4H-SiC(000-1), with one H on each top C atom; site 1; (*Si)CH₃", "Ge(111), with one H on each top Ge atom; site 1; (*Ge)GeH₃", "Si(100)-(2×1), with one H on each dimer atom; site 1; (*Si)SiH₃", "Si₀.₅Ge₀.₅(100)-(2×1), with one H on each dimer atom; site 1; (*Ge)GeH₃", "Si₀.₅Ge₀.₅(100)-(2×1), with one H on each dimer atom; site 2; (*Si)SiH₃", "Si₀.₅Ge₀.₅(100)-(2×1), with one H on each dimer atom; site 3; (*Si)GeH₃", "Si₀.₅Ge₀.₅(100)-(2×1), with one H on each dimer atom; site 4; (*Ge)SiH₃", "Si₀.₅Ge₀.₅(100)-(2×1), with one H on each dimer atom; site 5; (*Si)GeH₃", "Si₀.₅Ge₀.₅(100)-(2×1), with one H on each dimer atom; site 6; (*Si)SiH₃"], "about": "Plane-wave PAW DFT on slabs in VASP 6.6.1, with no zero-point terms. A learned potential proposed the structures, r²SCAN+rVV10 converged them, and any other method is a single point on those. Against seven measured activation energies of eliminations from silanes, halodisilanes and germanes in the gas, r²SCAN+rVV10 with zero-point terms was off by 0.18 eV on average (8%), and missed our mark on the changes between like reactions (0.28 eV off, or about 100% of their mean size). On those molecules ωB97M-V (7%) and CCSD(T) (5%) met our marks. Taking SiF₂, SiCl₂, GeCl₂ or GeBr₂ out of a whole dimer on a perfect (100) terrace needed about twice the energy that their measured desorption temperatures imply (2.1 eV or 93% more, for an assumed prefactor of 10¹⁴ per second), which missed our mark, so a real face probably loses them by another route. These checks, and any counts of repeated searches, are from calculations in our DFT code, another code. The quickest 26 of 28 steps that were searched afresh in both codes had the same sort of outcome, though in one a search found only a part of the path. Their r²SCAN+rVV10 barriers and other energies differed by a mean 0.018 eV (under 2%), and by at most 0.05 eV but for two reaction energies (0.13 and 0.28 eV), whose searches probably found different products. The other 2 weren't compared. RPBE has no dispersion term, so can put a state that dispersion binds, as it does a large adsorbed molecule, far too high. The methods' agreement is therefore also counted without it. A value “on a cluster” is a hybrid's on the slab, corrected to the named method on a cluster that is cut from it, and so isn't independent of that hybrid's."}, {"for": ["4H-SiC(0001), with one H on each top Si atom; site 1; (*C)SiH₃", "Ge(100)-(2×1), with one H on each dimer atom; site 1; (*Ge)GeH₃", "Ge(110), with one H on each top Ge atom; site 1; (*Ge)GeH₃", "Si(110), with one H on each top Si atom; site 1; (*Si)SiH₃", "diamond(100)-(2×1), with one H on each dimer atom; site 1; (*C)CH₃"], "about": "Plane-wave PAW DFT on slabs in VASP 6.6.1, with no zero-point terms. A learned potential proposed the structures, r²SCAN+rVV10 converged them, and any other method is a single point on those. Against seven measured activation energies of eliminations from silanes, halodisilanes and germanes in the gas, r²SCAN+rVV10 with zero-point terms was off by 0.18 eV on average (8%), and missed our mark on the changes between like reactions (0.28 eV off, or about 100% of their mean size). On those molecules ωB97M-V (7%) and CCSD(T) (5%) met our marks. Taking SiF₂, SiCl₂, GeCl₂ or GeBr₂ out of a whole dimer on a perfect (100) terrace needed about twice the energy that their measured desorption temperatures imply (2.1 eV or 93% more, for an assumed prefactor of 10¹⁴ per second), which missed our mark, so a real face probably loses them by another route. These checks, and any counts of repeated searches, are from calculations in our DFT code, another code. The quickest 26 of 28 steps that were searched afresh in both codes had the same sort of outcome, though in one a search found only a part of the path. Their r²SCAN+rVV10 barriers and other energies differed by a mean 0.018 eV (under 2%), and by at most 0.05 eV but for two reaction energies (0.13 and 0.28 eV), whose searches probably found different products. The other 2 weren't compared. RPBE has no dispersion term, so can put a state that dispersion binds, as it does a large adsorbed molecule, far too high. The methods' agreement is therefore also counted without it."}], "members": [{"member": "4H-SiC(000-1), with one H on each top C atom; site 1; (*Si)CH₃", "note": "No saddle was found, and the barrier is unknown. Earlier steps left its group in a pit, and the value includes the relief of any strain there."}, {"member": "4H-SiC(0001), with one H on each top Si atom; site 1; (*C)SiH₃", "note": "No path was found. Earlier steps left its group in a pit, and the value includes the relief of any strain there."}, {"member": "Ge(100)-(2×1), with one H on each dimer atom; site 1; (*Ge)GeH₃", "note": "No path was found. Earlier steps left its group in a pit, and the value includes the relief of any strain there."}, {"member": "Ge(110), with one H on each top Ge atom; site 1; (*Ge)GeH₃", "note": "No path was found. Earlier steps left its group in a pit, and the value includes the relief of any strain there."}, {"member": "Ge(111), with one H on each top Ge atom; site 1; (*Ge)GeH₃", "note": "Its own record lists a doubt. Earlier steps left its group in a pit, and the value includes the relief of any strain there.", "r²SCAN+rVV10": 1.99, "CCSD(T) on a cluster": 1.86, "HSE06-D3(BJ)": 2.03, "rev-vdW-DF2": 1.82, "RPBE": 1.36, "ωB97M-V on a cluster": 1.78}, {"member": "Si(100)-(2×1), with one H on each dimer atom; site 1; (*Si)SiH₃", "note": "Its own record lists a doubt. Earlier steps left its group in a pit, and the value includes the relief of any strain there.", "r²SCAN+rVV10": 2.81, "CCSD(T) on a cluster": 2.63, "HSE06-D3(BJ)": 2.87, "rev-vdW-DF2": 2.6, "RPBE": 2.02, "ωB97M-V on a cluster": 2.57}, {"member": "Si(110), with one H on each top Si atom; site 1; (*Si)SiH₃", "note": "No path was found. Earlier steps left its group in a pit, and the value includes the relief of any strain there."}, {"member": "Si₀.₅Ge₀.₅(100)-(2×1), with one H on each dimer atom; site 1; (*Ge)GeH₃", "note": "Its own record lists a doubt. Earlier steps left its group in a pit, and the value includes the relief of any strain there.", "r²SCAN+rVV10": 2.2, "CCSD(T) on a cluster": 2.12, "HSE06-D3(BJ)": 2.28, "rev-vdW-DF2": 2.0, "RPBE": 1.39, "ωB97M-V on a cluster": 2.03}, {"member": "Si₀.₅Ge₀.₅(100)-(2×1), with one H on each dimer atom; site 2; (*Si)SiH₃", "note": "Its own record lists a doubt. Earlier steps left its group in a pit, and the value includes the relief of any strain there.", "r²SCAN+rVV10": 2.77, "CCSD(T) on a cluster": 2.6, "HSE06-D3(BJ)": 2.85, "rev-vdW-DF2": 2.56, "RPBE": 1.97, "ωB97M-V on a cluster": 2.54}, {"member": "Si₀.₅Ge₀.₅(100)-(2×1), with one H on each dimer atom; site 3; (*Si)GeH₃", "note": "Its own record lists a doubt. Earlier steps left its group in a pit, and the value includes the relief of any strain there.", "r²SCAN+rVV10": 2.08, "CCSD(T) on a cluster": 1.99, "HSE06-D3(BJ)": 2.17, "rev-vdW-DF2": 1.87, "RPBE": 1.25, "ωB97M-V on a cluster": 1.9}, {"member": "Si₀.₅Ge₀.₅(100)-(2×1), with one H on each dimer atom; site 4; (*Ge)SiH₃", "note": "No saddle was found. Its own record lists a doubt. Earlier steps left its group in a pit, and the value includes the relief of any strain there.", "r²SCAN+rVV10": 2.97, "CCSD(T) on a cluster": 2.8, "HSE06-D3(BJ)": 3.02, "rev-vdW-DF2": 2.77, "RPBE": 2.22, "ωB97M-V on a cluster": 2.74}, {"member": "Si₀.₅Ge₀.₅(100)-(2×1), with one H on each dimer atom; site 5; (*Si)GeH₃", "note": "Its own record lists a doubt. Earlier steps left its group in a pit, and the value includes the relief of any strain there.", "r²SCAN+rVV10": 2.0, "CCSD(T) on a cluster": 1.91, "HSE06-D3(BJ)": 2.09, "rev-vdW-DF2": 1.78, "RPBE": 1.26, "ωB97M-V on a cluster": 1.83}, {"member": "Si₀.₅Ge₀.₅(100)-(2×1), with one H on each dimer atom; site 6; (*Si)SiH₃", "note": "No saddle was found. Its own record lists a doubt. Earlier steps left its group in a pit, and the value includes the relief of any strain there.", "r²SCAN+rVV10": 2.84, "CCSD(T) on a cluster": 2.66, "HSE06-D3(BJ)": 2.91, "rev-vdW-DF2": 2.65, "RPBE": 2.09, "ωB97M-V on a cluster": 2.59}, {"member": "diamond(100)-(2×1), with one H on each dimer atom; site 1; (*C)CH₃", "note": "No path was found. Earlier steps left its group in a pit, and the value includes the relief of any strain there."}], "agreement": {"margin": 0.03, "all methods but CCSD(T) on a cluster and RPBE and ωB97M-V on a cluster": {"on_each_member's_sign": {"agree": 8, "disagree": 0}, "on_each_pair's_order": {"agree": 25, "disagree": 1, "too_close_to_tell": 2}}, "all methods": {"on_each_member's_sign": {"agree": 8, "disagree": 0}, "on_each_pair's_order": {"agree": 22, "disagree": 2, "too_close_to_tell": 4}}, "HSE06-D3(BJ) against r²SCAN+rVV10": {"on_each_member's_sign": {"agree": 8, "disagree": 0}, "on_each_pair's_order": {"agree": 25, "disagree": 0, "too_close_to_tell": 3}, "mean_difference": 0.07, "mean_absolute_difference_as_percent_of_the_mean_size": 2.8, "mean_absolute_difference_in_changes_between_members_as_percent_of_their_mean_size": 4.5}, "rev-vdW-DF2 against r²SCAN+rVV10": {"on_each_member's_sign": {"agree": 8, "disagree": 0}, "on_each_pair's_order": {"agree": 26, "disagree": 0, "too_close_to_tell": 2}, "mean_difference": -0.201, "mean_absolute_difference_as_percent_of_the_mean_size": 8.2, "mean_absolute_difference_in_changes_between_members_as_percent_of_their_mean_size": 3.5}, "CCSD(T) on a cluster against r²SCAN+rVV10": {"on_each_member's_sign": {"agree": 8, "disagree": 0}, "on_each_pair's_order": {"agree": 25, "disagree": 0, "too_close_to_tell": 3}, "mean_difference": -0.136, "mean_absolute_difference_as_percent_of_the_mean_size": 5.5, "mean_absolute_difference_in_changes_between_members_as_percent_of_their_mean_size": 10.3}, "RPBE against r²SCAN+rVV10": {"on_each_member's_sign": {"agree": 8, "disagree": 0}, "on_each_pair's_order": {"agree": 23, "disagree": 1, "too_close_to_tell": 4}, "mean_difference": -0.763, "mean_absolute_difference_as_percent_of_the_mean_size": 31.0, "mean_absolute_difference_in_changes_between_members_as_percent_of_their_mean_size": 14.0}, "ωB97M-V on a cluster against r²SCAN+rVV10": {"on_each_member's_sign": {"agree": 8, "disagree": 0}, "on_each_pair's_order": {"agree": 25, "disagree": 0, "too_close_to_tell": 3}, "mean_difference": -0.21, "mean_absolute_difference_as_percent_of_the_mean_size": 8.5, "mean_absolute_difference_in_changes_between_members_as_percent_of_their_mean_size": 7.8}}}, {"quantity": "the reaction energy, in eV", "methods_and_checks": [{"for": ["4H-SiC(000-1), with one H on each top C atom; site 1; (*Si)CH₃", "Ge(111), with one H on each top Ge atom; site 1; (*Ge)GeH₃", "Si(100)-(2×1), with one H on each dimer atom; site 1; (*Si)SiH₃", "Si₀.₅Ge₀.₅(100)-(2×1), with one H on each dimer atom; site 1; (*Ge)GeH₃", "Si₀.₅Ge₀.₅(100)-(2×1), with one H on each dimer atom; site 2; (*Si)SiH₃", "Si₀.₅Ge₀.₅(100)-(2×1), with one H on each dimer atom; site 3; (*Si)GeH₃", "Si₀.₅Ge₀.₅(100)-(2×1), with one H on each dimer atom; site 4; (*Ge)SiH₃", "Si₀.₅Ge₀.₅(100)-(2×1), with one H on each dimer atom; site 5; (*Si)GeH₃", "Si₀.₅Ge₀.₅(100)-(2×1), with one H on each dimer atom; site 6; (*Si)SiH₃"], "about": "Plane-wave PAW DFT on slabs in VASP 6.6.1, with no zero-point terms. A learned potential proposed the structures, r²SCAN+rVV10 converged them, and any other method is a single point on those. Against seven measured activation energies of eliminations from silanes, halodisilanes and germanes in the gas, r²SCAN+rVV10 with zero-point terms was off by 0.18 eV on average (8%), and missed our mark on the changes between like reactions (0.28 eV off, or about 100% of their mean size). On those molecules ωB97M-V (7%) and CCSD(T) (5%) met our marks. Taking SiF₂, SiCl₂, GeCl₂ or GeBr₂ out of a whole dimer on a perfect (100) terrace needed about twice the energy that their measured desorption temperatures imply (2.1 eV or 93% more, for an assumed prefactor of 10¹⁴ per second), which missed our mark, so a real face probably loses them by another route. These checks, and any counts of repeated searches, are from calculations in our DFT code, another code. The quickest 26 of 28 steps that were searched afresh in both codes had the same sort of outcome, though in one a search found only a part of the path. Their r²SCAN+rVV10 barriers and other energies differed by a mean 0.018 eV (under 2%), and by at most 0.05 eV but for two reaction energies (0.13 and 0.28 eV), whose searches probably found different products. The other 2 weren't compared. RPBE has no dispersion term, so can put a state that dispersion binds, as it does a large adsorbed molecule, far too high. The methods' agreement is therefore also counted without it. A value “on a cluster” is a hybrid's on the slab, corrected to the named method on a cluster that is cut from it, and so isn't independent of that hybrid's."}, {"for": ["4H-SiC(0001), with one H on each top Si atom; site 1; (*C)SiH₃", "Ge(100)-(2×1), with one H on each dimer atom; site 1; (*Ge)GeH₃", "Ge(110), with one H on each top Ge atom; site 1; (*Ge)GeH₃", "Si(110), with one H on each top Si atom; site 1; (*Si)SiH₃", "diamond(100)-(2×1), with one H on each dimer atom; site 1; (*C)CH₃"], "about": "Plane-wave PAW DFT on slabs in VASP 6.6.1, with no zero-point terms. A learned potential proposed the structures, r²SCAN+rVV10 converged them, and any other method is a single point on those. Against seven measured activation energies of eliminations from silanes, halodisilanes and germanes in the gas, r²SCAN+rVV10 with zero-point terms was off by 0.18 eV on average (8%), and missed our mark on the changes between like reactions (0.28 eV off, or about 100% of their mean size). On those molecules ωB97M-V (7%) and CCSD(T) (5%) met our marks. Taking SiF₂, SiCl₂, GeCl₂ or GeBr₂ out of a whole dimer on a perfect (100) terrace needed about twice the energy that their measured desorption temperatures imply (2.1 eV or 93% more, for an assumed prefactor of 10¹⁴ per second), which missed our mark, so a real face probably loses them by another route. These checks, and any counts of repeated searches, are from calculations in our DFT code, another code. The quickest 26 of 28 steps that were searched afresh in both codes had the same sort of outcome, though in one a search found only a part of the path. Their r²SCAN+rVV10 barriers and other energies differed by a mean 0.018 eV (under 2%), and by at most 0.05 eV but for two reaction energies (0.13 and 0.28 eV), whose searches probably found different products. The other 2 weren't compared. RPBE has no dispersion term, so can put a state that dispersion binds, as it does a large adsorbed molecule, far too high. The methods' agreement is therefore also counted without it."}], "members": [{"member": "4H-SiC(000-1), with one H on each top C atom; site 1; (*Si)CH₃", "note": "Its own record lists a doubt. Earlier steps left its group in a pit, and the value includes the relief of any strain there.", "r²SCAN+rVV10": 4.41, "HSE06-D3(BJ)": 4.54, "rev-vdW-DF2": 4.61, "RPBE": 4.1}, {"member": "4H-SiC(0001), with one H on each top Si atom; site 1; (*C)SiH₃", "note": "Its own record lists a doubt. Earlier steps left its group in a pit, and the value includes the relief of any strain there.", "r²SCAN+rVV10": 1.46, "HSE06-D3(BJ)": 1.62, "rev-vdW-DF2": 1.27, "RPBE": 0.54}, {"member": "Ge(100)-(2×1), with one H on each dimer atom; site 1; (*Ge)GeH₃", "note": "Earlier steps left its group in a pit, and the value includes the relief of any strain there.", "r²SCAN+rVV10": 2.21, "HSE06-D3(BJ)": 2.28, "rev-vdW-DF2": 2.0, "RPBE": 1.39}, {"member": "Ge(110), with one H on each top Ge atom; site 1; (*Ge)GeH₃", "note": "Earlier steps left its group in a pit, and the value includes the relief of any strain there.", "r²SCAN+rVV10": 1.67, "HSE06-D3(BJ)": 1.76, "rev-vdW-DF2": 1.4, "RPBE": 0.58}, {"member": "Ge(111), with one H on each top Ge atom; site 1; (*Ge)GeH₃", "note": "Its own record lists a doubt. Earlier steps left its group in a pit, and the value includes the relief of any strain there.", "r²SCAN+rVV10": 1.99, "CCSD(T) on a cluster": 1.86, "HSE06-D3(BJ)": 2.03, "rev-vdW-DF2": 1.82, "RPBE": 1.22, "ωB97M-V on a cluster": 1.78}, {"member": "Si(100)-(2×1), with one H on each dimer atom; site 1; (*Si)SiH₃", "note": "Its own record lists a doubt. Earlier steps left its group in a pit, and the value includes the relief of any strain there.", "r²SCAN+rVV10": 2.81, "CCSD(T) on a cluster": 2.63, "HSE06-D3(BJ)": 2.87, "rev-vdW-DF2": 2.6, "RPBE": 2.02, "ωB97M-V on a cluster": 2.57}, {"member": "Si(110), with one H on each top Si atom; site 1; (*Si)SiH₃", "note": "Earlier steps left its group in a pit, and the value includes the relief of any strain there.", "r²SCAN+rVV10": 2.13, "HSE06-D3(BJ)": 2.27, "rev-vdW-DF2": 1.9, "RPBE": 1.14}, {"member": "Si₀.₅Ge₀.₅(100)-(2×1), with one H on each dimer atom; site 1; (*Ge)GeH₃", "note": "Its own record lists a doubt. Earlier steps left its group in a pit, and the value includes the relief of any strain there.", "r²SCAN+rVV10": 2.2, "CCSD(T) on a cluster": 2.12, "HSE06-D3(BJ)": 2.28, "rev-vdW-DF2": 2.0, "RPBE": 1.39, "ωB97M-V on a cluster": 2.03}, {"member": "Si₀.₅Ge₀.₅(100)-(2×1), with one H on each dimer atom; site 2; (*Si)SiH₃", "note": "Its own record lists a doubt. Earlier steps left its group in a pit, and the value includes the relief of any strain there.", "r²SCAN+rVV10": 2.77, "CCSD(T) on a cluster": 2.6, "HSE06-D3(BJ)": 2.85, "rev-vdW-DF2": 2.56, "RPBE": 1.97, "ωB97M-V on a cluster": 2.54}, {"member": "Si₀.₅Ge₀.₅(100)-(2×1), with one H on each dimer atom; site 3; (*Si)GeH₃", "note": "Its own record lists a doubt. Earlier steps left its group in a pit, and the value includes the relief of any strain there.", "r²SCAN+rVV10": 2.08, "CCSD(T) on a cluster": 1.99, "HSE06-D3(BJ)": 2.17, "rev-vdW-DF2": 1.87, "RPBE": 1.25, "ωB97M-V on a cluster": 1.9}, {"member": "Si₀.₅Ge₀.₅(100)-(2×1), with one H on each dimer atom; site 4; (*Ge)SiH₃", "note": "Its own record lists a doubt. Earlier steps left its group in a pit, and the value includes the relief of any strain there.", "r²SCAN+rVV10": 2.97, "CCSD(T) on a cluster": 2.8, "HSE06-D3(BJ)": 3.02, "rev-vdW-DF2": 2.77, "RPBE": 2.22, "ωB97M-V on a cluster": 2.74}, {"member": "Si₀.₅Ge₀.₅(100)-(2×1), with one H on each dimer atom; site 5; (*Si)GeH₃", "note": "Its own record lists a doubt. Earlier steps left its group in a pit, and the value includes the relief of any strain there.", "r²SCAN+rVV10": 2.0, "CCSD(T) on a cluster": 1.91, "HSE06-D3(BJ)": 2.09, "rev-vdW-DF2": 1.78, "RPBE": 1.12, "ωB97M-V on a cluster": 1.83}, {"member": "Si₀.₅Ge₀.₅(100)-(2×1), with one H on each dimer atom; site 6; (*Si)SiH₃", "note": "Its own record lists a doubt. Earlier steps left its group in a pit, and the value includes the relief of any strain there.", "r²SCAN+rVV10": 2.84, "CCSD(T) on a cluster": 2.66, "HSE06-D3(BJ)": 2.91, "rev-vdW-DF2": 2.65, "RPBE": 2.09, "ωB97M-V on a cluster": 2.59}, {"member": "diamond(100)-(2×1), with one H on each dimer atom; site 1; (*C)CH₃", "note": "Earlier steps left its group in a pit, and the value includes the relief of any strain there.", "r²SCAN+rVV10": 2.35, "HSE06-D3(BJ)": 2.53, "rev-vdW-DF2": 2.62, "RPBE": 1.8}], "agreement": {"margin": 0.03, "all methods but RPBE and CCSD(T) on a cluster and ωB97M-V on a cluster": {"on_each_member's_sign": {"agree": 14, "disagree": 0}, "on_each_pair's_order": {"agree": 81, "disagree": 2, "too_close_to_tell": 8}}, "all methods": {"on_each_member's_sign": {"agree": 14, "disagree": 0}, "on_each_pair's_order": {"agree": 78, "disagree": 4, "too_close_to_tell": 9}}, "HSE06-D3(BJ) against r²SCAN+rVV10": {"on_each_member's_sign": {"agree": 14, "disagree": 0}, "on_each_pair's_order": {"agree": 85, "disagree": 0, "too_close_to_tell": 6}, "mean_difference": 0.095, "mean_absolute_difference_as_percent_of_the_mean_size": 3.9, "mean_absolute_difference_in_changes_between_members_as_percent_of_their_mean_size": 6.1}, "rev-vdW-DF2 against r²SCAN+rVV10": {"on_each_member's_sign": {"agree": 14, "disagree": 0}, "on_each_pair's_order": {"agree": 84, "disagree": 1, "too_close_to_tell": 6}, "mean_difference": -0.146, "mean_absolute_difference_as_percent_of_the_mean_size": 8.8, "mean_absolute_difference_in_changes_between_members_as_percent_of_their_mean_size": 17.8}, "RPBE against r²SCAN+rVV10": {"on_each_member's_sign": {"agree": 14, "disagree": 0}, "on_each_pair's_order": {"agree": 84, "disagree": 2, "too_close_to_tell": 5}, "mean_difference": -0.79, "mean_absolute_difference_as_percent_of_the_mean_size": 32.6, "mean_absolute_difference_in_changes_between_members_as_percent_of_their_mean_size": 25.4}, "CCSD(T) on a cluster against r²SCAN+rVV10": {"on_each_member's_sign": {"agree": 8, "disagree": 0}, "on_each_pair's_order": {"agree": 25, "disagree": 0, "too_close_to_tell": 3}, "mean_difference": -0.136, "mean_absolute_difference_as_percent_of_the_mean_size": 5.5, "mean_absolute_difference_in_changes_between_members_as_percent_of_their_mean_size": 10.3}, "ωB97M-V on a cluster against r²SCAN+rVV10": {"on_each_member's_sign": {"agree": 8, "disagree": 0}, "on_each_pair's_order": {"agree": 25, "disagree": 0, "too_close_to_tell": 3}, "mean_difference": -0.21, "mean_absolute_difference_as_percent_of_the_mean_size": 8.5, "mean_absolute_difference_in_changes_between_members_as_percent_of_their_mean_size": 7.8}}}]}